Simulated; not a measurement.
{"formula": "CuSbS2", "space_group": "Pnma", "property": "point defect", "of": {"defect": "Mg on Cu's site"}, "method": {"name": "r²SCAN+rVV10 supercell at one k-point, searched from several starting structures in PBEsol, corrected for its size, and set against HSE06's band edges", "program": "VASP 6.6.1, with our DFT code for the band edges and the permittivity, and pydefect 0.10.1 for the correction", "known_error": "Twenty donors' levels were 0.15 eV from measured ones on average, but the seven deeper than 0.1 eV were 0.4 off and the worst 1.4; formation energies were 0.5 eV off for Schottky and Frenkel pairs, nearly all in halides, and a like calculation of neutral oxygen vacancies was 0.8 eV off."}, "notes": ["Charges from +1 to −1 were calculated, in a supercell of 64 atoms whose images lie 9.7 Å apart. There, at one mean-value k-point, away from Γ, VASP relaxed nine defect structures with PBEsol, and then, with r²SCAN+rVV10, the best at each charge that the defect held. A relaxation stops, often at its first step in the second functional, once it is predicted to gain under 4 meV more in the first or 8 meV in the second, and that gain is counted. One that runs out of steps may have up to 50 meV left. The size correction (after Kumagai and Oba) uses a static permittivity of 15 to 38 by axis.", "This Mg has its usual valence at a charge of +1, so at −1 the last electrons may be trapped on the host's atoms beside it, or lie in its own 3s shell. Only the nearest neighbours are listed, so longer bonds may be left out.", "The remaining notes are on the crystal's structure and ground state.", "r²SCAN+rVV10 puts Cu's and Ag's filled d levels too high, so such a compound's gap is typically 0.6 to 1.1 eV too narrow, and can close."], "caution": "Some of these results are doubtful; see the notes after them.", "values": {"host_band_gap_eV": 1.62, "stable_charges": null, "transition_levels": [{"charges": "+1/0", "above_valence_band_eV": null, "below_conduction_band_eV": null}], "formation_energy_with_fermi_level_at_valence_band_top_eV": {"+1": -0.01, "0": null}, "formation_energy_with_fermi_level_in_mid_gap_eV": 0.8, "growth_for_these_energies": {"favours_the_defect": "most", "chemical_potentials_from_elements_at_0_K_eV": {"Mg": -2.87, "Cu": -0.25}, "in_equilibrium_with": ["elemental Sb", "solid Sb₂S₃ from the Materials Project", "solid MgS from the Materials Project"]}}, "structure": {"cell": {"a": 6.045, "b": 3.772, "c": 14.41}, "sites": [["Cu", "4c", 0.2458, 0.25, 0.1736], ["Sb", "4c", 0.2738, 0.25, 0.9364], ["S", "4c", 0.1216, 0.25, 0.3224], ["S", "4c", 0.378, 0.25, 0.5986]], "relaxed_in": "r²SCAN+rVV10", "starting_structure": "a measured one from the Crystallography Open Database"}, "ground_state": {"method": "r²SCAN+rVV10", "program": "our DFT code", "energy_above_hull_meV_per_atom": 2, "magnetic_order": "none"}, "notes_on_the_results": {"notes": ["Aligned by the mean electrostatic potential, HSE06's valence-band top lies 0.56 eV below r²SCAN+rVV10's, and its conduction-band bottom 0.08 eV above r²SCAN+rVV10's, whose gap is 0.98 eV with the supercell's settings. These values leave out spin–orbit coupling, which hardly changes the ground state's gap. Unless it is said below, a deep level stays put while those edges move, so its depth changes by that edge's shift.", "The level (+1/0) isn't settled: at a charge of 0, the search for a trapped electron found only one that has at most a quarter of its orbital on any one atom, and whose depth this method can't give. Whatever that state's energy, the charges +1 and −1 cross 1.30 eV above the valence-band top and 0.32 eV below the conduction-band bottom, so the donor level is at least that deep.", "At a charge of +1, it has 4 S at 2.38 to 2.44 Å, where Cu had 4 S at 2.27 to 2.30 Å. At a charge of −1, it has 4 S at 2.43 Å, where Cu had 4 S at 2.27 to 2.30 Å, and one S atom has moved 0.7 Å off its site.", "These energies put the crystal 2 meV per atom above its competing phases of other formulas, which is within the functional's error, so it is taken as level with them, which narrows the chemical potentials' range or fixes them.", "At a charge of −1 the extra electrons spread widely from each of the search's usual starting structures that settled in PBEsol, whose conduction band lies too low. So four distorted starting structures were relaxed again at a k-point where that band lies 0.42 eV higher. The lowest structure that kept those electrons localised was relaxed in r²SCAN+rVV10 at the usual k-point, and kept them there too.", "These further numbers aren't settled. At a charge of 0 the search for a trapped electron found one that is bound by 0.10 eV, but only 12% of it lies on its leading atom. The distortion that traps the electron costs 0.26 eV, so that its light would peak at 1.26 eV.", "Whether a charge more negative than 0 is stable isn't known, since that turns on an energy that this method can't give.", "These numbers aren't settled, and are only for information. The charges that came out stable are +1 and −1. With the Fermi level at the valence-band top, the formation energy came out at 1.58 eV or less at a charge of 0 and 2.58 eV at −1. A bound isn't a run's energy, but that of the next charge with a weakly bound carrier added. Counted from the valence-band top, the runs put the level (+1/−1) at 1.30 eV.", "With the Fermi level less than 0.01 eV above the valence-band top its energy is below zero, so it would form until it had pushed the Fermi level back.", "The remaining notes are on the crystal's structure and ground state.", "Learned potentials relaxed some other structures of this formula and put them higher, and DFT didn't calculate them, so one may still be lower."]}, "run_times": {"this_property": ["Our DFT code, r²SCAN single point, 2 runs (16 atoms): 13 s (30 k-points) and 25 s (120 k-points) on 4 vCPUs (Intel Xeon).", "Our DFT code, r²SCAN single point with band energies (16 atoms, 30 k-points, bands at 56 k-points): 8 s on 16 vCPUs (AMD EPYC).", "Our DFT code, r²SCAN single point with band energies, 5 runs (16 atoms): from 12 s (30 k-points, bands at 15 k-points) to 23 s (30 k-points, bands at 29 k-points) on 4 vCPUs, summing to 89 s.", "Our DFT code, HSE06 single point with band energies (16 atoms, 64 k-points, bands at 4 k-points): 4.4 min on 16 vCPUs (AMD EPYC).", "Our DFT code, r²SCAN DFPT Γ-point phonons, permittivity and Born charges with their ground state (16 atoms, 80 k-points, further k-points of its own for the field's response): 1.9 min on 16 vCPUs (AMD EPYC).", "pydefect, finite-size charge corrections, 12 runs: 2 to 4 s each on 4 vCPUs (AMD EPYC), summing to 30 s.", "Its runs, timed or not, include those on the perfect crystal, and any on an element, but not those behind its hull of competing phases."]}}